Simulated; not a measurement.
{"formula": "MnPdAuAl", "space_group": "F-43m", "property": "orbital make-up of the electronic states", "method": {"name": "r²SCAN, with Löwdin's projections of the states", "program": "our DFT code", "known_error": "In our tests on 61 crystals, our DFT code and VASP agreed within 0.05 eV on a centre and 1 point on a share nine times in ten, but another choice of orbitals often changes a share by 10 to 60% of itself, and typically moves a centre by 0.1 eV, or by 0.3 for an early metal's d and 0.7 for a metal's p."}, "notes": ["Our DFT code projects the states on free atoms' orbitals, made orthogonal by Löwdin's method, and our own script averages over energy, so counts and shares are approximate.", "A shell's centre is the mean energy of the middle 80% of its filled states, over all its element's atoms, and its marks are the means around their 10% and 90% points. Its count includes its share of the bonds, so a formally empty shell has one too.", "Energies are from the Fermi level, and states are counted down to −12 eV, or −17 for Al 3p. A shell may have gaps between its marks, so its centre is a mean and needn't be a level. Weight in a distant band can pull a mark far out, and the centre too.", "Densities of states are of both spins, and are converged to about 5%, except beside narrow peaks and in dips. Those at the Fermi level are averaged over about 0.1 eV, so beside a steep edge they take in its tail.", "The rest of the states lies in shells that aren't named, such as most elements' outer s, or in no orbital, as between the atoms. Most metals' empty p shells aren't projected on, so their neighbours' counts and shares take in part of that weight.", "These states are calculated without spin–orbit coupling, which would split Au 5d.", "The remaining notes are on the crystal's structure and ground state.", "r²SCAN can give a metal moments that are too large, or that the real one lacks, and can choose the wrong order."], "values": {"filled_shells": {"Mn 3d": {"electrons_per_atom": 5.5, "centre_eV": -3.39, "lower_mark_eV": -5.6, "upper_mark_eV": -1.7}, "Pd 4d": {"electrons_per_atom": 9.4, "centre_eV": -3.5, "lower_mark_eV": -5.6, "upper_mark_eV": -1.9}, "Au 5d": {"electrons_per_atom": 9.6, "centre_eV": -5.71, "lower_mark_eV": -6.8, "upper_mark_eV": -3.4}, "Al 3p": {"electrons_per_atom": 2.6, "centre_eV": -3.91, "lower_mark_eV": -7.3, "upper_mark_eV": -0.6}}, "states_at_the_fermi_level_per_eV_per_atom": 0.36, "mean_states_per_eV_per_atom_in_ranges_from_the_fermi_level": {"−1.5 to 0 eV": 0.42, "−0.3 to 0 eV": 0.35, "0 to 0.3 eV": 0.37, "0 to 1.5 eV": 0.37}, "shares_at_the_fermi_level_percent": {"Al 3p": 28, "Mn 3d": 24, "Pd 4d": 15, "Au 5d": 6, "the rest": 26}, "states_at_the_fermi_level_per_eV_per_atom_of_its_element": {"Mn 3d": 0.35, "Pd 4d": 0.22, "Au 5d": 0.091, "Al 3p": 0.41}}, "structure": {"cell": {"a": 6.257}, "sites": [["Mn", "4a", 0, 0, 0], ["Pd", "4c", 0.25, 0.25, 0.25], ["Au", "4d", 0.75, 0.75, 0.75], ["Al", "4b", 0.5, 0.5, 0.5]], "relaxed_in": "r²SCAN", "starting_structure": "a calculated one from the Alexandria database"}, "ground_state": {"method": "r²SCAN", "program": "our DFT code", "energy_above_hull_meV_per_atom": 87, "magnetic_order": "ferromagnetic"}, "notes_on_the_results": {"notes": ["Within 1.5 eV of the Fermi level the density of states, per eV and atom and averaged over about 0.1 eV, is highest (0.59) at −1.40 eV. Within 1.5 eV of the Fermi level it is lowest (0.30) at +1.00 eV."]}, "run_times": {"this_property": ["Our DFT code, r²SCAN single point with density of states (4 atoms, 10×10×10 k-mesh, 18×18×18 k-mesh for the density of states, spin-polarised): 70 s on 4 vCPUs (Intel Xeon)."]}}